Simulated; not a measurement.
{"film": "amorphous In–Zn oxide (In:Zn = 2:1)", "defect": "one H in an oxygen vacancy", "method": "Plane-wave PAW DFT in VASP 6.6.1, with the potentials In_d, Ga_d_GW, Zn, O and H, at 450 eV, in a periodic amorphous cell of about 72 metal atoms, made self-consistent at the one k-point (¼, ¼, ¼). Each run begins with a rough one in PBEsol, which in a charged cell gives a BRMIX warning, as it starts from neutral atoms. Every run is a single point at a structure that r²SCAN relaxed in our DFT code, in a cell that a learned potential had quenched. A defect's structure is a minimum from a search about one site. It needn't be the lowest there, nor its charge the stable one. The cell has one defect for about 100 O, and a uniform background cancels any charge. Its O are matched to the perfect film's by the least movement, which also names any vacant site, and a distance from the defect is from the nearest of that site and its H. r²SCAN and LAK are meta-GGAs, and HSE06 is a screened hybrid. A quadrupole coupling, as NMR sees it, is C_Q = eQV_zz/h, where V_zz is the largest principal value in size of the electric field gradient at the nucleus, with the atoms at rest and no spin. η is that tensor's asymmetry, from 0 to 1, and near 1 the sign of C_Q means little. Q is 2.85783 for ²H, −25.58 for ¹⁷O, 772 for ¹¹⁵In, 107 for ⁷¹Ga and 122 for ⁶⁷Zn, in mb (Pyykkö, Mol. Phys. 116, 1328, 2018), the last good to 8%. The cores are frozen, so their polarisation is left out. The atoms described are any H, any hydroxyl's O, the nearest metal to any H on metal and, where electrons are trapped, the nearby metal or pair of metals whose spheres gain most s electrons in r²SCAN. Beside an H, those must also match the metals that hold the electrons in our DFT code. If that leaves no O or no metal, the most changed one is added, which is that within 4 Å whose 1s level the defect moves most, up or down. In, Ga and Zn count as bonded to O within 2.65, 2.35 and 2.5 Å, and to H within 2.45, 2.2 and 2.25, and H to O within 1.3.", "film's_making": "The film is modelled by 8 cubic, periodic and stoichiometric cells of 168 atoms, with no surface and no hydrogen of their own. A learned potential cooled each from a melt, at 30 K/ps from 1,900 to 700 K, at no pressure. Most compositions were cooled more slowly, but those like this one then tend to crystallise. r²SCAN relaxed the cells to zero pressure, though a cube keeps a shear stress of about 1 GPa, and aged them: it put a vacancy (neutral, and +2) or a proton at each O, or a hydride beside each metal atom, relaxed, undid that and relaxed again, and kept any form that was over 0.04 eV lower with no O–O or metal–metal bond. A wider search can still find lower ones. A sputtered or ALD film isn't made so, and its structure may differ.", "known_errors": "Against PySCF's r²SCAN with all electrons in 11 small molecules, the gradients at In, Ga and Zn were on average 10 to 12% too small with the usual potentials, and 2 to 4% with semicore ones, which free the next s and p shells. With either they were about 4% too small at O, and 3% too large at H. In four cells of amorphous InGaZnO₄, semicore potentials raised In's by 10%, Ga's by 9% and Zn's by 4%. No value here is corrected for that. In five defects' cells with the usual potentials, a cutoff of 600 eV or four k-points moved an element's in r²SCAN by under 1% on average. No larger cell was tried, and no second code has repeated a film.", "lab_check": "Against seven measured couplings of Zn, Ga and O in crystalline oxides and hydroxides, r²SCAN's median miss was 20%, which misses our bar of 15%, LAK's 20% and HSE06's 18%. r²SCAN's were 20 to 26% too small at three Ga, 43% at the one Zn, and up to 17% too large at three O. With semicore potentials, which we tried afterwards, its median miss was 18%. We found none at In or H, or in a film.", "series": "Quadrupole couplings: single H atoms in oxygen vacancies in amorphous In–Zn oxide (In:Zn = 2:1)", "cell": {"name": "cell 4, site 160", "atoms_with_no_defect": "In48 Zn24 O96", "side_Å": 13.02, "film's_density_g/cm³": 6.48}, "charge": "+1", "hydrogen_is": "H on metal", "metals_about_the_vacant_site_in_the_perfect_film": "In4Zn", "atoms_within_4_Å_of_the_defect_or_described_below,_by_their_numbers_in_this_cell,_xyz_in_Å": "the vacant site: 0.28 0.19 0.31; H 167: 0.00 0.00 0.00; Zn 51: -0.33 -0.01 -1.71; In 47: -1.88 0.42 0.95; In 35: 0.39 -2.09 0.62; O 143: -0.59 1.96 1.62; In 38: 0.42 2.67 -0.06; O 102: 0.70 -1.96 -1.43; O 77: -1.44 -1.51 1.49; O 110: 0.71 1.69 -1.89; In 19: 2.70 0.34 1.59; O 94: -2.47 0.61 -1.13; O 108: 2.19 2.34 1.15; O 93: 2.24 -1.75 1.56; O 145: 3.20 0.04 -0.51; O 137: 1.50 0.43 3.35; Zn 61: 2.69 -1.63 -1.69; O 164: -0.75 -0.63 -3.44; In 10: 0.93 2.55 3.09; In 2: 2.86 1.29 -2.19; O 119: -1.64 3.52 -0.37", "nuclei": [{"nucleus": "²H of atom 167", "is": "an H on metal", "neighbours_(and_how_many_O_each_metal_has)": "Zn at 1.74 Å (4 O), In at 2.15 Å (4 O), In at 2.21 Å (4 O); nearest O at 2.53 and 2.56 Å", "C_Q_MHz": {"r²SCAN": 0.022, "LAK": 0.022, "HSE06": 0.023}, "η": {"r²SCAN": 0.64, "LAK": 0.69, "HSE06": 0.61}}, {"nucleus": "¹⁷O of atom 119", "is": "the most changed O within 4 Å", "neighbours_(and_how_many_O_each_metal_has)": "Zn at 2.05 Å (4 O), In at 2.10 Å (5 O), In at 2.22 Å (7 O), In at 2.24 Å (5 O)", "from_the_defect_Å": 3.9, "in_the_perfect_film": "Zn at 2.01 Å (4 O), In at 2.12 Å (5 O), In at 2.25 Å (6 O), In at 2.26 Å (7 O)", "moved_from_there_Å": 0.09, "in_the_perfect_film_in_r²SCAN": {"C_Q_MHz": 1.2, "η": 0.73}, "C_Q_MHz": {"r²SCAN": 0.89, "LAK": 0.89, "HSE06": 0.83}, "η": {"r²SCAN": 0.53, "LAK": 0.63, "HSE06": 0.33}}, {"nucleus": "⁶⁷Zn of atom 51", "is": "the nearest metal to an H on metal", "neighbours": "O at 1.89, 2.00, 2.23 and 2.30 Å; H at 1.74 Å; nearest metal In at 3.11 Å", "from_the_defect_Å": 1.74, "in_the_perfect_film": "O at 1.92, 2.01, 2.08, 2.21 and 2.27 Å; nearest metal In at 3.12 Å", "moved_from_there_Å": 0.05, "in_the_perfect_film_in_r²SCAN": {"C_Q_MHz": -24.9, "η": 0.65}, "C_Q_MHz": {"r²SCAN": -27.2, "LAK": -27.9, "HSE06": -28.6}, "η": {"r²SCAN": 0.64, "LAK": 0.65, "HSE06": 0.62}}], "other_atoms_within_4_Å": {"columns": "the atom (and its neighbours), its distance from the defect in Å, C_Q in MHz in the perfect film in r²SCAN, the same here in r²SCAN, LAK and HSE06, and η here in r²SCAN", "rows": ["In 47 (4 O and 1 H, was 5 O) 2.15 -278 -254 -251 -267 0.57", "In 35 (4 O and 1 H, was 5 O) 2.21 163 186 181 196 0.68", "O 143 (In4) 2.37 -1.37 3.28 3.08 3.42 0.56", "In 38 (5 O, was 6 O) 2.51 -226 -285 -282 -301 0.51", "O 102 (In2Zn2) 2.53 3.42 -3.43 -3.14 -3.76 0.95", "O 77 (In3) 2.56 5.20 5.39 4.94 5.71 0.25", "O 110 (In3Zn) 2.63 1.28 1.13 1.02 1.19 0.94", "In 19 (5 O, was 6 O) 2.74 213 241 238 254 0.23", "O 94 (In2Zn2) 2.78 -2.60 2.22 2.14 2.35 0.81", "O 108 (In4) 2.99 1.95 2.50 2.35 2.62 0.35", "O 93 (In4) 3.02 2.33 3.05 2.88 3.19 0.65", "O 145 (In3Zn) 3.04 -0.54 -0.64 -0.51 -0.74 0.90", "O 137 (In3Zn) 3.29 4.32 4.87 4.43 5.22 0.46", "Zn 61 (4 O) 3.57 -23.6 -25.7 -25.9 -26.7 0.69", "O 164 (InZn3) 3.58 -2.39 2.47 2.27 2.60 0.92", "In 10 (6 O, was 5 O) 3.70 -196 126 123 134 0.66", "In 2 (5 O) 3.75 -214 -215 -213 -227 0.55"]}, "run_times": ["r²SCAN ground state, with core levels and field gradients, in VASP, 2 runs (168 atoms): 441 to 707 s each on 16 vCPUs (AMD EPYC).", "LAK ground state, with core levels and field gradients, in VASP (168 atoms): 1,008 s on 16 vCPUs (AMD EPYC).", "HSE06 ground state, with core levels and field gradients, in VASP (168 atoms): 2,507 s on 16 vCPUs (AMD EPYC)."]}